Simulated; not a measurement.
{"formula": "RbLiCeBr6", "space_group": "P-31c", "property": "spin–orbit splittings at the band edges", "method": {"name": "r²SCAN with spin–orbit coupling", "program": "dft", "known_error": "In our tests on 11 semiconductors with no atom heavier than tellurium, r²SCAN's split-off energies were typically 5% under the measured ones (in Carrier and Wei, arXiv:cond-mat/0403409), while its gaps are usually too narrow, and its spin splittings have had only one test against measurement (Sakano et al., arXiv:1205.3005)."}, "notes": ["The bands, and so the gap, were made self-consistent with spin–orbit coupling, with no atom moved.", "The crystal has an inversion, which with time reversal keeps every level twofold, so no band's spins are split.", "The remaining notes are on the crystal's structure and ground state.", "r²SCAN leaves the 4f electron of trivalent Ce at the Fermi level, which can make an insulator a metal. A partly filled 4f shell has several states in r²SCAN, and a calculation can end in one that is up to 0.1 eV per atom above the lowest.", "The gap of a halide in r²SCAN+rVV10 is typically 25 to 35% too narrow, by our tests."], "caution": "The crystal's structure or ground state is in some doubt; see the notes after the results.", "structure": {"cell": {"a": 7.118, "c": 14.715}, "sites": [["Rb", "2b", 0, 0, 0], ["Li", "2c", "1/3", "2/3", 0.25], ["Ce", "2d", "2/3", "1/3", 0.25], ["Br", "12i", 0.0051, 0.3741, 0.141]], "relaxed_in": "r²SCAN+rVV10", "starting_structure": "a calculated one from the Alexandria database"}, "values": {"r²SCAN_gap_without_the_coupling_eV": 1.52, "r²SCAN_gap_with_the_coupling_eV": 1.36, "valence_top_at": "Γ", "conduction_bottom_at": "Γ", "valence_spin_splitting_meV": 0, "valence_spin_splitting_coefficient_α_eV_Å": 0, "conduction_spin_splitting_meV": 0, "conduction_spin_splitting_coefficient_α_eV_Å": 0}, "ground_state": {"method": "r²SCAN+rVV10", "program": "dft", "energy_above_hull_meV_per_atom": 32, "magnetic_order": "none"}, "notes_on_the_results": {"notes": ["Without the coupling, neither edge is a threefold level that lies clear of the other bands, so no split-off energy is given.", "The remaining notes are on the crystal's structure and ground state.", "Its Ce comes out tetravalent, with no moment, which is doubtful in a compound without N, O, F or Cl: in our tests Ce was trivalent in all 30 such compounds that had a gap and a measured structure, though most of their formulas ask for that. So the real crystal, if it exists, may have moments on Ce, and then a narrower gap or none, whatever the method's usual error."]}, "run_times": {"this_property": ["r²SCAN single point, 2 runs (18 atoms): 18 s (32 k-points) and 27 s (75 k-points) on 4 vCPUs (Intel Xeon).", "r²SCAN single point with band energies, 2 runs (18 atoms, 32 k-points): 5 s (bands at 28 k-points) and 6 s (bands at 22 k-points) on 16 vCPUs (AMD EPYC).", "r²SCAN+SOC single point with band energies (18 atoms, 32 k-points, with a search for the band edges over many further k-points): 22 s on 16 vCPUs (Intel Xeon).", "Together these used 12 vCPU-minutes."]}}